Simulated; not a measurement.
{"formula": "Pd2Pt6In", "space_group": "C2/m", "property": "electric field gradients and quadrupole couplings", "method": {"name": "r²SCAN", "program": "dft", "known_error": "In our tests on 74 crystals, 83 quadrupole couplings of various elements lay typically 10% from the measured ones, and within 25% four times in five, though small ones can be far off."}, "notes": ["Spin–orbit coupling is left out, which can move the gradients at and beside Pt and In. In our tests it moved some heavy elements' by next to nothing, and Bi's in Bi₂Se₃ by over half."], "caution": "Some of these results are doubtful; see the notes after them.", "structure": {"cell": {"a": 14.262, "b": 2.844, "c": 8.469, "beta": 125.29}, "sites": [["Pd", "4i", 0.3343, 0, 0.0007], ["Pt", "4i", 0.0012, 0, 0.6664], ["Pt", "4i", 0.3321, 0, 0.3312], ["Pt", "4i", 0.3346, 0, 0.6688], ["In", "2a", 0, 0, 0]], "relaxed_in": "r²SCAN", "starting_structure": "a calculated one from the Alexandria database"}, "values": {"sites": null}, "ground_state": {"method": "r²SCAN", "program": "dft", "energy_above_hull_meV_per_atom": 46, "magnetic_order": "none"}, "notes_on_the_results": {"notes": ["The gradients are for atoms at rest. Vzz is the tensor's principal value of largest size, in 10²¹ V/m², and η its asymmetry. A site's number counts its element's sites in the structure's order. None is given as a value, since a gradient at Pt didn't settle.", "At Pt1, Vzz = +1.37 at 36° to its shortest bond (to Pt) and η = 0.82. A coarser mesh of k-points changes it by 24%.", "The gradient at Pt2 didn't settle, since its Vzz of about −0.80 changes by 0.44 on a coarser mesh of k-points.", "At Pt3, Vzz = −4.61 at 41° to its shortest bond (to Pt) and η = 0.37. A coarser mesh of k-points changes it by 12%.", "By Löwdin's projections, Pt1's d orbitals hold 8.98 electrons, and dxy + dx²−y² − (dxz + dyz)/2 − dz² is +0.04, with z along the axis of Vzz; Pt3's d orbitals hold 9.01 electrons, and dxy + dx²−y² − (dxz + dyz)/2 − dz² is +0.04, with z along the axis of Vzz. These counts move charge from anions to cations, so they compare only between sites with like neighbours, and to about 0.03 electron. A positive imbalance makes Vzz more positive, but uneven p orbitals, which aren't counted, often outweigh it.", "Vzz at other sites: Pd +2.96, In +6.49.", "At another element's site that isn't called unsure, a coarser mesh of k-points may change the gradient by up to a quarter, or by 0.04 × 10²¹ V/m² where it is small.", "The remaining notes are on the crystal's structure and ground state.", "The crystal lies 46 meV per atom above another structure of this formula, one built by analogy with a form of Pd₂Pt₆Sn, in space group P4_2/mnm."]}, "run_times": {"this_property": ["r²SCAN single point with electric field gradients, 2 runs (9 atoms, 800 eV cutoff): 73 s (1,536 k-points) and 2.3 min (3,000 k-points) on 16 vCPUs (Intel Xeon).", "r²SCAN single point (9 atoms, 576 k-points): 30 s on 16 vCPUs (Intel Xeon).", "Together these used 64 vCPU-minutes."]}}